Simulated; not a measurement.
{"material": "amorphous Ga₀.₈Ti₀.₂O₁.₁₆N₀.₂₉ on SiGe₃", "family": "amorphous insulators on silicon, germanium and other cubic channels", "design": {"channel": "SiGe3", "host": "Ga", "guest": "Ti", "share": 0.2, "nitrogen": 0.2}, "what": "one periodic stack of amorphous Ga₀.₈Ti₀.₂O₁.₁₆N₀.₂₉ and SiGe₃(001), with two interfaces", "formula": "Ga48Ti12Ge64N20O82Si24", "method": "A stack is periodic, with two abrupt interfaces on SiGe₃(001), and has no native oxide, interlayer, hydrogen or fixed charge. The insulator has just enough extra anions to take the electrons of the faces' cut bonds. The channel is an unstrained, ordered cell of eight atoms, and not a random alloy. The insulator was melted and quenched between the faces by the learned potential PET-MAD, with every mass set to 25 u, under restraints that keep the channel whole, its back bonds free of anions, the anions apart and the film unpolarised. Then r²SCAN relaxed it for up to about eight steps at one k-point, with the channel's inner planes held, and lined up the two sides by the potentials at their atoms. The insulator's edges are medians over 6 cells of the glass alone, which PET-MAD quenched and r²SCAN relaxed. They are from PBE0 with 1/ε∞ of exact exchange, in one snapshot of PET-MAD's zero-point and 300 K vibrations. The channel's edges are HSE06's at r²SCAN's lattice, with the valence edge raised as spin–orbit coupling raises r²SCAN's. The code is our DFT code, but for the channel's lattice and spin–orbit shift and the glass's ε∞, which are VASP's.", "check_against_measurements": {"summary": "This method failed its check, against internal photoemission from one group on 12 channels and photoemission from seven groups on silicon. Between channels, a change in the insulator's conduction edge over the channel's valence edge was 0.68 eV off (root mean square), where 0.5 was allowed and predicting no change gives 0.70. A change of insulator was 0.69 eV off for electrons, against 0.64, and 0.87 for holes, against 0.92. Without silica, both were about twice as far off as predicting no change. Against internal photoemission, the conduction edges of insulators other than silica lay 0.5 eV too low on silicon, on average, and 0.5 eV too high on germanium. Barriers for holes were 0.7 eV too high on average, and Al₂O₃'s and HfO₂'s on silicon 0.9 to 2.3 eV too high. Nine of the alloy channels weren't compared, SiGe among them. The channel's gap, which the barrier for electrons subtracts, is unchecked, as are the density, the permittivity and the bonds.", "properties": {}}, "caveats": ["The potential feels no long-range field, and it sets where the ions near the interface end up, and so the interface's dipole. Melting eight pairs again in r²SCAN moved their mean barriers by up to 0.7 eV, and the standard errors leave that out.", "A stack has a gap if r²SCAN gives it over 0.3 eV at its one k-point. The others are averaged in, and the mean is unsound if they are the majority.", "By our own rule, a cell is partly crystallised if its cations' strongest Bragg peak is over half a perfect crystal's. Glassy ones have 0.15 to 0.4 of it, and some lie between.", "The hybrid's gaps of these glasses can miss those of real films by about 2 eV either way. Silica's is 9.9 eV against a measured 8.9 (Afanas'ev and Stesmans, 2000)."], "this_stack": {"electron_barrier_ev": 0.654, "hole_barrier_ev": 2.814, "r2scan_gap_at_one_k_point_ev": 0.672}, "mean_of_all_stacks": {"electron_barrier_ev": 0.581, "hole_barrier_ev": 2.89, "percent_with_a_gap": 90.0}, "partly_crystallised": false, "strongest_bragg_peak_of_the_cations": 0.171, "mean_atom_of_the_channel_faces": {"bonds_to_insulator_anions": 2.0, "bonds_to_insulator_cations": 0.0, "bonds_along_the_face": 0.0, "share_with_under_four_bonds": 0.0}, "largest_force_left_ev_angstrom": 0.076, "quench_ps": 14.7, "structure_from_learned_potential": {"lattice_angstrom": [[11.229, 0.0, 0.0], [0.0, 11.229, 0.0], [0.0, 0.0, 31.864]], "sites_fractional": [["Ge", 0.9718, 0.9646, 0.451], ["Ge", 0.2557, 0.2701, 0.4369], ["Ge", 0.9806, 0.4653, 0.441], ["Ge", 0.2626, 0.7753, 0.4405], ["Ge", 0.5018, 0.9685, 0.4447], ["Ge", 0.7596, 0.2747, 0.4414], ["Ge", 0.4855, 0.4628, 0.4458], ["Ge", 0.7654, 0.7615, 0.4374], ["Ge", 0.3795, 0.12, 0.4012], ["Ge", 0.378, 0.6192, 0.4021], ["Ge", 0.8745, 0.121, 0.4025], ["Ge", 0.8838, 0.6222, 0.397], ["Si", 0.1224, 0.3758, 0.3921], ["Si", 0.1194, 0.8816, 0.3981], ["Si", 0.626, 0.378, 0.3946], ["Si", 0.6301, 0.8714, 0.3932], ["Si", 0.2485, 0.0017, 0.3552], ["Si", 0.2499, 0.5034, 0.354], ["Si", 0.7509, 0.0026, 0.3541], ["Si", 0.7499, 0.5036, 0.3535], ["Ge", 0.9972, 0.2442, 0.3535], ["Ge", 0.0048, 0.7511, 0.3531], ["Ge", 0.5012, 0.2475, 0.354], ["Ge", 0.4981, 0.7461, 0.3538], ["Ge", 0.1264, 0.1236, 0.3084], ["Ge", 0.3736, 0.3764, 0.3084], ["Ge", 0.1264, 0.6236, 0.3084], ["Ge", 0.3736, 0.8764, 0.3084], ["Ge", 0.6264, 0.1236, 0.3084], ["Ge", 0.8736, 0.3764, 0.3084], ["Ge", 0.6264, 0.6236, 0.3084], ["Ge", 0.8736, 0.8764, 0.3084], ["Ge", 0.0014, 0.9986, 0.2633], ["Ge", 0.2486, 0.2514, 0.2633], ["Ge", 0.0014, 0.4986, 0.2633], ["Ge", 0.2486, 0.7514, 0.2633], ["Ge", 0.5014, 0.9986, 0.2633], ["Ge", 0.7486, 0.2514, 0.2633], ["Ge", 0.5014, 0.4986, 0.2633], ["Ge", 0.7486, 0.7514, 0.2633], ["Ge", 0.3736, 0.1236, 0.2193], ["Ge", 0.3736, 0.6236, 0.2193], ["Ge", 0.8736, 0.1236, 0.2193], ["Ge", 0.8736, 0.6236, 0.2193], ["Si", 0.1264, 0.3764, 0.2193], ["Si", 0.1264, 0.8764, 0.2193], ["Si", 0.6264, 0.3764, 0.2193], ["Si", 0.6264, 0.8764, 0.2193], ["Si", 0.2486, 0.9986, 0.1762], ["Si", 0.2486, 0.4986, 0.1762], ["Si", 0.7486, 0.9986, 0.1762], ["Si", 0.7486, 0.4986, 0.1762], ["Ge", 0.0014, 0.2514, 0.1762], ["Ge", 0.0014, 0.7514, 0.1762], ["Ge", 0.5014, 0.2514, 0.1762], ["Ge", 0.5014, 0.7514, 0.1762], ["Ge", 0.1264, 0.1236, 0.1322], ["Ge", 0.3736, 0.3764, 0.1322], ["Ge", 0.1264, 0.6236, 0.1322], ["Ge", 0.3736, 0.8764, 0.1322], ["Ge", 0.6264, 0.1236, 0.1322], ["Ge", 0.8736, 0.3764, 0.1322], ["Ge", 0.6264, 0.6236, 0.1322], ["Ge", 0.8736, 0.8764, 0.1322], ["Ge", 0.0087, 0.9938, 0.0877], ["Ge", 0.2508, 0.2504, 0.0889], ["Ge", 0.001, 0.5052, 0.086], ["Ge", 0.2471, 0.7574, 0.0822], ["Ge", 0.4977, 0.0022, 0.0839], ["Ge", 0.7455, 0.2506, 0.0882], ["Ge", 0.5042, 0.5018, 0.0841], ["Ge", 0.7498, 0.7545, 0.0835], ["Ge", 0.3558, 0.124, 0.0396], ["Ge", 0.3815, 0.6351, 0.0385], ["Ge", 0.8802, 0.1247, 0.0502], ["Ge", 0.8775, 0.6235, 0.0367], ["Si", 0.1389, 0.3846, 0.0473], ["Si", 0.1265, 0.8927, 0.0346], ["Si", 0.6344, 0.3718, 0.0404], ["Si", 0.6428, 0.9008, 0.0396], ["Si", 0.1973, 0.0611, 0.9875], ["Si", 0.2806, 0.4752, 0.002], ["Si", 0.8009, 0.0044, 0.9961], ["Si", 0.7914, 0.4553, 0.9984], ["Ge", 0.0061, 0.2558, 0.0109], ["Ge", 0.9777, 0.7823, 0.9916], ["Ge", 0.4849, 0.2582, 0.9991], ["Ge", 0.531, 0.7617, 0.9984], ["Ga", 0.1593, 0.5961, 0.5121], ["O", 0.1484, 0.5695, 0.7004], ["Ti", 0.5369, 0.3763, 0.6826], ["N", 0.8647, 0.377, 0.4671], ["O", 0.4955, 0.8293, 0.7303], ["O", 0.8596, 0.0121, 0.7998], ["Ga", 0.6139, 0.3207, 0.5222], ["O", 0.8061, 0.0967, 0.9544], ["Ga", 0.868, 0.7031, 0.6745], ["N", 0.2967, 0.6758, 0.6336], ["O", 0.6321, 0.5625, 0.5764], ["Ga", 0.3644, 0.8227, 0.6121], ["Ga", 0.7336, 0.5919, 0.7599], ["O", 0.6782, 0.6566, 0.4637], ["O", 0.6938, 0.3204, 0.8873], ["O", 0.4667, 0.7069, 0.5141], ["O", 0.4595, 0.5433, 0.9122], ["Ga", 0.7875, 0.0557, 0.6839], ["O", 0.6619, 0.9493, 0.6558], ["Ga", 0.739, 0.3162, 0.7645], ["Ti", 0.1161, 0.894, 0.5462], ["Ga", 0.6987, 0.0249, 0.7797], ["Ga", 0.3006, 0.4595, 0.9128], ["Ga", 0.8026, 0.9316, 0.9145], ["Ga", 0.9421, 0.659, 0.584], ["Ga", 0.2678, 0.4836, 0.7241], ["Ti", 0.3426, 0.1513, 0.898], ["Ga", 0.1085, 0.2311, 0.7112], ["Ti", 0.0923, 0.7364, 0.756], ["O", 0.3802, 0.9251, 0.6569], ["O", 0.7922, 0.4448, 0.7248], ["N", 0.4709, 0.2894, 0.548], ["Ga", 0.6573, 0.4441, 0.8481], ["O", 0.3384, 0.0618, 0.7148], ["O", 0.0013, 0.3524, 0.6953], ["Ga", 0.6181, 0.5772, 0.9291], ["O", 0.9462, 0.9899, 0.8905], ["O", 0.5734, 0.9381, 0.4954], ["O", 0.0602, 0.7318, 0.9458], ["Ti", 0.112, 0.1632, 0.5261], ["O", 0.2464, 0.105, 0.8483], ["O", 0.18, 0.7411, 0.4873], ["O", 0.2726, 0.8411, 0.5603], ["Ga", 0.227, 0.5665, 0.5943], ["O", 0.5667, 0.4724, 0.4957], ["Ga", 0.3619, 0.9016, 0.9319], ["O", 0.6648, 0.023, 0.8953], ["Ga", 0.8913, 0.3819, 0.5265], ["N", 0.8105, 0.7368, 0.6197], ["Ga", 0.6331, 0.8228, 0.6968], ["O", 0.2393, 0.2468, 0.5475], ["O", 0.1522, 0.2014, 0.4721], ["O", 0.3605, 0.2289, 0.7859], ["O", 0.2837, 0.5165, 0.5417], ["O", 0.734, 0.4602, 0.7985], ["N", 0.5149, 0.8385, 0.5823], ["O", 0.688, 0.5855, 0.876], ["O", 0.7116, 0.7599, 0.5419], ["O", 0.9758, 0.8314, 0.5664], ["O", 0.9133, 0.9793, 0.6475], ["O", 0.8798, 0.2774, 0.8044], ["O", 0.7347, 0.6848, 0.7101], ["Ga", 0.8523, 0.8956, 0.6022], ["Ga", 0.6443, 0.7159, 0.5992], ["Ga", 0.4346, 0.6022, 0.658], ["O", 0.1025, 0.6396, 0.5648], ["N", 0.2805, 0.0417, 0.9433], ["Ti", 0.4321, 0.8558, 0.528], ["Ga", 0.5035, 0.246, 0.814], ["O", 0.0998, 0.6097, 0.7901], ["Ga", 0.8415, 0.3754, 0.9133], ["O", 0.488, 0.7539, 0.8498], ["O", 0.1334, 0.8685, 0.6417], ["O", 0.5, 0.841, 0.9512], ["Ga", 0.199, 0.5123, 0.8195], ["O", 0.9689, 0.7408, 0.8672], ["N", 0.7454, 0.9341, 0.7303], ["O", 0.0254, 0.8603, 0.789], ["O", 0.8755, 0.5244, 0.5587], ["N", 0.0747, 0.1465, 0.9738], ["Ga", 0.5032, 0.7929, 0.7889], ["O", 0.3846, 0.0331, 0.534], ["Ti", 0.1316, 0.7217, 0.896], ["Ga", 0.7511, 0.4552, 0.598], ["N", 0.9735, 0.7548, 0.7165], ["Ga", 0.2942, 0.9433, 0.8377], ["O", 0.883, 0.4421, 0.6378], ["O", 0.0175, 0.6392, 0.6419], ["O", 0.1618, 0.8644, 0.8618], ["O", 0.5605, 0.7049, 0.6529], ["O", 0.7923, 0.1867, 0.6424], ["O", 0.4232, 0.435, 0.64], ["N", 0.9545, 0.2615, 0.8956], ["Ga", 0.3861, 0.6663, 0.8808], ["Ti", 0.1512, 0.7325, 0.6681], ["O", 0.0662, 0.9889, 0.4993], ["O", 0.8971, 0.3573, 0.9833], ["O", 0.5082, 0.4094, 0.8263], ["O", 0.0567, 0.493, 0.4891], ["N", 0.0943, 0.1562, 0.7637], ["Ti", 0.3884, 0.1599, 0.5664], ["O", 0.731, 0.8154, 0.8813], ["Ga", 0.4861, 0.4974, 0.7729], ["Ga", 0.9678, 0.1244, 0.9268], ["Ga", 0.3444, 0.3711, 0.5237], ["O", 0.3856, 0.3818, 0.9874], ["O", 0.8111, 0.7104, 0.7949], ["Ga", 0.6066, 0.9683, 0.6009], ["O", 0.3718, 0.8792, 0.4624], ["O", 0.4278, 0.5314, 0.7108], ["O", 0.112, 0.1507, 0.6624], ["Ga", 0.0001, 0.897, 0.845], ["O", 0.2943, 0.2988, 0.9045], ["O", 0.3458, 0.8776, 0.7887], ["Ti", 0.4177, 0.0925, 0.6561], ["O", 0.5965, 0.9231, 0.8093], ["O", 0.9868, 0.2483, 0.5398], ["Ga", 0.0712, 0.0212, 0.6363], ["N", 0.842, 0.8779, 0.4709], ["O", 0.568, 0.3782, 0.7432], ["O", 0.2159, 0.5095, 0.9586], ["N", 0.3532, 0.3764, 0.4646], ["N", 0.2569, 0.3229, 0.7061], ["Ga", 0.7327, 0.9076, 0.5165], ["O", 0.7458, 0.473, 0.949], ["O", 0.3183, 0.4995, 0.7797], ["O", 0.6409, 0.1837, 0.7901], ["N", 0.2381, 0.5761, 0.8723], ["O", 0.6635, 0.2173, 0.4802], ["O", 0.5707, 0.6369, 0.7786], ["O", 0.4866, 0.1814, 0.8665], ["O", 0.1356, 0.3568, 0.8268], ["O", 0.2898, 0.7594, 0.9178], ["Ga", 0.58, 0.8978, 0.8672], ["O", 0.1097, 0.0335, 0.5761], ["Ga", 0.87, 0.8465, 0.7589], ["O", 0.6707, 0.3975, 0.6529], ["Ga", 0.2854, 0.3351, 0.6464], ["Ga", 0.8124, 0.689, 0.8538], ["O", 0.1689, 0.4332, 0.6231], ["O", 0.2232, 0.7898, 0.7201], ["O", 0.512, 0.0988, 0.6069], ["Ga", 0.0421, 0.476, 0.6597], ["N", 0.7534, 0.0048, 0.569], ["N", 0.4981, 0.2154, 0.6868], ["Ga", 0.3476, 0.9018, 0.7242], ["Ga", 0.1987, 0.2095, 0.8042], ["Ga", 0.9297, 0.1448, 0.771], ["N", 0.8234, 0.1934, 0.7245], ["O", 0.901, 0.4779, 0.8684], ["Ti", 0.8305, 0.3364, 0.6833], ["Ga", 0.6173, 0.1784, 0.9037], ["N", 0.7498, 0.3203, 0.5592], ["N", 0.8598, 0.8818, 0.971], ["O", 0.4155, 0.9601, 0.8789], ["Ti", 0.9707, 0.3459, 0.8457], ["O", 0.3159, 0.1857, 0.6244], ["Ga", 0.6174, 0.631, 0.517], ["Ga", 0.3764, 0.2173, 0.7286], ["O", 0.6305, 0.6521, 0.9785], ["O", 0.5108, 0.196, 0.948], ["Ga", 0.7748, 0.1726, 0.5857]]}, "structure_after_r2scan": {"lattice_angstrom": [[11.229, 0.0, 0.0], [0.0, 11.229, 0.0], [0.0, 0.0, 31.864]], "sites_fractional": [["Ge", 0.9726, 0.9542, 0.4506], ["Ge", 0.254, 0.2636, 0.4367], ["Ge", 0.98, 0.4586, 0.4411], ["Ge", 0.2654, 0.7695, 0.438], ["Ge", 0.5033, 0.9611, 0.4436], ["Ge", 0.7591, 0.2695, 0.4415], ["Ge", 0.4822, 0.4541, 0.4453], ["Ge", 0.7642, 0.7555, 0.4363], ["Ge", 0.3813, 0.117, 0.4019], ["Ge", 0.3808, 0.614, 0.4019], ["Ge", 0.8754, 0.1162, 0.4042], ["Ge", 0.885, 0.6172, 0.3976], ["Si", 0.1221, 0.3709, 0.3924], ["Si", 0.1207, 0.8764, 0.3975], ["Si", 0.6267, 0.3737, 0.395], ["Si", 0.6324, 0.8679, 0.3925], ["Si", 0.2487, 0.0008, 0.3549], ["Si", 0.2486, 0.5007, 0.3537], ["Si", 0.7514, 0.0018, 0.3538], ["Si", 0.7489, 0.502, 0.3534], ["Ge", 0.9955, 0.2415, 0.3534], ["Ge", 0.0034, 0.7481, 0.3526], ["Ge", 0.5008, 0.2461, 0.3536], ["Ge", 0.4979, 0.745, 0.3532], ["Ge", 0.1264, 0.1236, 0.3084], ["Ge", 0.3736, 0.3764, 0.3084], ["Ge", 0.1264, 0.6236, 0.3084], ["Ge", 0.3736, 0.8764, 0.3084], ["Ge", 0.6264, 0.1236, 0.3084], ["Ge", 0.8736, 0.3764, 0.3084], ["Ge", 0.6264, 0.6236, 0.3084], ["Ge", 0.8736, 0.8764, 0.3084], ["Ge", 0.0014, 0.9986, 0.2633], ["Ge", 0.2486, 0.2514, 0.2633], ["Ge", 0.0014, 0.4986, 0.2633], ["Ge", 0.2486, 0.7514, 0.2633], ["Ge", 0.5014, 0.9986, 0.2633], ["Ge", 0.7486, 0.2514, 0.2633], ["Ge", 0.5014, 0.4986, 0.2633], ["Ge", 0.7486, 0.7514, 0.2633], ["Ge", 0.3736, 0.1236, 0.2193], ["Ge", 0.3736, 0.6236, 0.2193], ["Ge", 0.8736, 0.1236, 0.2193], ["Ge", 0.8736, 0.6236, 0.2193], ["Si", 0.1264, 0.3764, 0.2193], ["Si", 0.1264, 0.8764, 0.2193], ["Si", 0.6264, 0.3764, 0.2193], ["Si", 0.6264, 0.8764, 0.2193], ["Si", 0.2486, 0.9986, 0.1762], ["Si", 0.2486, 0.4986, 0.1762], ["Si", 0.7486, 0.9986, 0.1762], ["Si", 0.7486, 0.4986, 0.1762], ["Ge", 0.0014, 0.2514, 0.1762], ["Ge", 0.0014, 0.7514, 0.1762], ["Ge", 0.5014, 0.2514, 0.1762], ["Ge", 0.5014, 0.7514, 0.1762], ["Ge", 0.1264, 0.1236, 0.1322], ["Ge", 0.3736, 0.3764, 0.1322], ["Ge", 0.1264, 0.6236, 0.1322], ["Ge", 0.3736, 0.8764, 0.1322], ["Ge", 0.6264, 0.1236, 0.1322], ["Ge", 0.8736, 0.3764, 0.1322], ["Ge", 0.6264, 0.6236, 0.1322], ["Ge", 0.8736, 0.8764, 0.1322], ["Ge", 0.0052, 0.9958, 0.0871], ["Ge", 0.2477, 0.252, 0.0893], ["Ge", 0.9984, 0.507, 0.0857], ["Ge", 0.2446, 0.7577, 0.0825], ["Ge", 0.4932, 0.0028, 0.0841], ["Ge", 0.744, 0.2511, 0.0888], ["Ge", 0.502, 0.5024, 0.0846], ["Ge", 0.7473, 0.756, 0.0829], ["Ge", 0.347, 0.1224, 0.0395], ["Ge", 0.3752, 0.6313, 0.0389], ["Ge", 0.8732, 0.1243, 0.0488], ["Ge", 0.8721, 0.6239, 0.0352], ["Si", 0.133, 0.3823, 0.0469], ["Si", 0.1207, 0.891, 0.0335], ["Si", 0.6287, 0.3692, 0.0411], ["Si", 0.6336, 0.9004, 0.0381], ["Si", 0.1878, 0.0579, 0.9869], ["Si", 0.276, 0.4711, 0.0025], ["Si", 0.7853, 0.0089, 0.9946], ["Si", 0.7823, 0.455, 0.9988], ["Ge", 0.0002, 0.2536, 0.0096], ["Ge", 0.9688, 0.7848, 0.9905], ["Ge", 0.4784, 0.2553, 0.0006], ["Ge", 0.5217, 0.7565, 0.9983], ["Ga", 0.1646, 0.5883, 0.5092], ["O", 0.1446, 0.5563, 0.7009], ["Ti", 0.5298, 0.3605, 0.6835], ["N", 0.8629, 0.3726, 0.468], ["O", 0.4857, 0.8158, 0.7313], ["O", 0.8623, 0.0116, 0.8072], ["Ga", 0.6129, 0.3141, 0.5227], ["O", 0.783, 0.1074, 0.9546], ["Ga", 0.8437, 0.6454, 0.6722], ["N", 0.2957, 0.6642, 0.6322], ["O", 0.6292, 0.5504, 0.5758], ["Ga", 0.363, 0.8093, 0.6101], ["Ga", 0.7146, 0.5639, 0.7629], ["O", 0.672, 0.6518, 0.4614], ["O", 0.6887, 0.3025, 0.891], ["O", 0.4623, 0.6979, 0.5132], ["O", 0.4421, 0.5428, 0.9138], ["Ga", 0.7862, 0.0391, 0.6862], ["O", 0.658, 0.9362, 0.6573], ["Ga", 0.7278, 0.2943, 0.7679], ["Ti", 0.1114, 0.8765, 0.5464], ["Ga", 0.704, 0.001, 0.7834], ["Ga", 0.2872, 0.4572, 0.9131], ["Ga", 0.7967, 0.9063, 0.9132], ["Ga", 0.9419, 0.6523, 0.5829], ["Ga", 0.2645, 0.4687, 0.7238], ["Ti", 0.34, 0.1489, 0.8996], ["Ga", 0.1029, 0.2186, 0.7106], ["Ti", 0.0762, 0.7109, 0.7521], ["O", 0.377, 0.9147, 0.6537], ["O", 0.7789, 0.4235, 0.729], ["N", 0.4701, 0.2814, 0.5482], ["Ga", 0.6379, 0.4205, 0.8525], ["O", 0.3314, 0.0455, 0.7141], ["O", 0.9913, 0.336, 0.691], ["Ga", 0.6029, 0.5735, 0.9292], ["O", 0.9326, 0.9802, 0.8905], ["O", 0.5741, 0.9275, 0.4945], ["O", 0.0404, 0.7328, 0.9423], ["Ti", 0.1109, 0.15, 0.5249], ["O", 0.2421, 0.1016, 0.8498], ["O", 0.1842, 0.7326, 0.4842], ["O", 0.2725, 0.8342, 0.5589], ["Ga", 0.2091, 0.5623, 0.594], ["O", 0.5653, 0.4651, 0.4953], ["Ga", 0.3503, 0.8981, 0.9313], ["O", 0.656, 0.9974, 0.8986], ["Ga", 0.8908, 0.3688, 0.5273], ["N", 0.8064, 0.7191, 0.6194], ["Ga", 0.6224, 0.8091, 0.6971], ["O", 0.2389, 0.2334, 0.5466], ["O", 0.1498, 0.1915, 0.4713], ["O", 0.3555, 0.2106, 0.7863], ["O", 0.2748, 0.5045, 0.5431], ["O", 0.714, 0.4337, 0.8024], ["N", 0.5151, 0.826, 0.5816], ["O", 0.6676, 0.5669, 0.876], ["O", 0.7098, 0.7467, 0.5403], ["O", 0.9663, 0.825, 0.5677], ["O", 0.9105, 0.9681, 0.6493], ["O", 0.8776, 0.2706, 0.8052], ["O", 0.7239, 0.6716, 0.7145], ["Ga", 0.846, 0.8809, 0.6058], ["Ga", 0.6411, 0.7042, 0.5977], ["Ga", 0.4297, 0.5873, 0.6574], ["O", 0.1019, 0.6489, 0.5589], ["N", 0.2742, 0.0397, 0.9433], ["Ti", 0.431, 0.8481, 0.5263], ["Ga", 0.4967, 0.2208, 0.8164], ["O", 0.0872, 0.5909, 0.7888], ["Ga", 0.8317, 0.37, 0.916], ["O", 0.4767, 0.7399, 0.8498], ["O", 0.1306, 0.8578, 0.6402], ["O", 0.4824, 0.8218, 0.949], ["Ga", 0.1889, 0.5021, 0.82], ["O", 0.9557, 0.738, 0.8628], ["N", 0.7438, 0.9163, 0.7324], ["O", 0.9971, 0.8329, 0.7814], ["O", 0.8833, 0.5038, 0.5645], ["N", 0.0635, 0.141, 0.972], ["Ga", 0.4962, 0.7772, 0.7901], ["O", 0.3892, 0.0239, 0.5336], ["Ti", 0.1094, 0.7248, 0.8919], ["Ga", 0.7451, 0.4478, 0.599], ["N", 0.9604, 0.7089, 0.7103], ["Ga", 0.2812, 0.9383, 0.8385], ["O", 0.8644, 0.4818, 0.6513], ["O", 0.0414, 0.6254, 0.6336], ["O", 0.1376, 0.8655, 0.8548], ["O", 0.5588, 0.6892, 0.6531], ["O", 0.7924, 0.1769, 0.6444], ["O", 0.4194, 0.4184, 0.6402], ["N", 0.9448, 0.259, 0.8955], ["Ga", 0.3679, 0.6635, 0.8818], ["Ti", 0.1489, 0.7218, 0.6658], ["O", 0.0658, 0.9761, 0.4995], ["O", 0.8893, 0.3579, 0.9825], ["O", 0.4921, 0.3853, 0.8287], ["O", 0.0554, 0.4876, 0.4891], ["N", 0.0904, 0.1475, 0.7639], ["Ti", 0.3879, 0.1507, 0.566], ["O", 0.7239, 0.7888, 0.8817], ["Ga", 0.4742, 0.475, 0.7763], ["Ga", 0.9534, 0.1159, 0.9251], ["Ga", 0.3411, 0.3623, 0.5244], ["O", 0.3819, 0.3799, 0.9873], ["O", 0.7996, 0.6763, 0.795], ["Ga", 0.6019, 0.9562, 0.6018], ["O", 0.373, 0.8737, 0.4611], ["O", 0.4216, 0.5169, 0.7104], ["O", 0.1069, 0.1373, 0.6624], ["Ga", 0.973, 0.8969, 0.8367], ["O", 0.29, 0.2959, 0.9044], ["O", 0.3399, 0.87, 0.7901], ["Ti", 0.4117, 0.0776, 0.6552], ["O", 0.5972, 0.9015, 0.8109], ["O", 0.9856, 0.2346, 0.5393], ["Ga", 0.0675, 0.0098, 0.6349], ["N", 0.8424, 0.8687, 0.4711], ["O", 0.5543, 0.3605, 0.7445], ["O", 0.2072, 0.5053, 0.9597], ["N", 0.3476, 0.373, 0.4652], ["N", 0.2507, 0.309, 0.7052], ["Ga", 0.733, 0.8972, 0.5169], ["O", 0.7345, 0.4712, 0.9495], ["O", 0.3076, 0.4814, 0.7802], ["O", 0.6353, 0.1607, 0.7919], ["N", 0.2227, 0.5722, 0.8719], ["O", 0.663, 0.2125, 0.4806], ["O", 0.5555, 0.6168, 0.7797], ["O", 0.488, 0.1652, 0.8703], ["O", 0.1245, 0.3467, 0.8281], ["O", 0.2672, 0.7655, 0.9132], ["Ga", 0.5712, 0.8773, 0.8688], ["O", 0.1072, 0.0191, 0.5756], ["Ga", 0.8498, 0.7917, 0.7498], ["O", 0.6686, 0.3784, 0.6539], ["Ga", 0.2779, 0.3226, 0.6451], ["Ga", 0.8067, 0.657, 0.8544], ["O", 0.1613, 0.4221, 0.6229], ["O", 0.2098, 0.779, 0.7201], ["O", 0.5101, 0.0889, 0.607], ["Ga", 0.04, 0.4716, 0.6616], ["N", 0.7495, 0.9921, 0.5711], ["N", 0.49, 0.2012, 0.6871], ["Ga", 0.3353, 0.8893, 0.7293], ["Ga", 0.1928, 0.2017, 0.8056], ["Ga", 0.9272, 0.1364, 0.7733], ["N", 0.8167, 0.1784, 0.7267], ["O", 0.8876, 0.4815, 0.8698], ["Ti", 0.8214, 0.3211, 0.686], ["Ga", 0.6213, 0.1565, 0.9102], ["N", 0.7487, 0.3099, 0.5612], ["N", 0.8515, 0.8883, 0.9706], ["O", 0.4063, 0.9481, 0.878], ["Ti", 0.96, 0.3464, 0.8468], ["O", 0.3117, 0.1734, 0.6236], ["Ga", 0.6133, 0.6237, 0.5144], ["Ga", 0.3679, 0.201, 0.7288], ["O", 0.6224, 0.6486, 0.9782], ["O", 0.5038, 0.1876, 0.9501], ["Ga", 0.7696, 0.1601, 0.5876]]}, "definitions": "The barrier for holes is the channel's valence edge less the insulator's, and that for electrons is the insulator's conduction edge less the channel's. By our own rule, the glass's valence edge passes over one filled level for every 20 anions, which in oxides usually puts it 0.2 to 0.7 eV under the highest, and with nitrogen can put it further. Its conduction edge passes over up to as many empty levels that are spread over fewer than ten atoms.", "run_times": ["r²SCAN and HSE06 on the channel's crystal in our DFT code (8 atoms): 227 s on 16 vCPUs (AMD EPYC).", "melt, quench and vibrations of the glass with PET-MAD, 6 runs (123 atoms): 2,205 to 3,035 s each on 4 vCPUs (AMD EPYC).", "r²SCAN relaxation of the glass in our DFT code, 6 runs (123 atoms): 176 to 887 s each on 16 vCPUs (AMD EPYC, Intel Xeon).", "levels of the glass in our DFT code, once with HSE06 and twice with dielectric-dependent PBE0, 6 runs (123 atoms): 501 to 968 s each on 16 vCPUs (AMD EPYC, Intel Xeon).", "melt and quench of the insulator on the channel with PET-MAD, 10 runs (250 atoms): 577 to 1,654 s each on 16 vCPUs (AMD EPYC, Intel Xeon).", "r²SCAN relaxation of the stack in our DFT code, 10 runs (250 atoms): 303 to 751 s each on 16 vCPUs (AMD EPYC, Intel Xeon)."]}